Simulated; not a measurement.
{"formula": "Sr2YPdO6", "space_group": "P2_1/c", "property": "electric field gradients and quadrupole couplings", "method": {"name": "r²SCAN", "program": "dft", "known_error": "In our tests on 74 crystals, none a known magnet or with a U, 83 quadrupole couplings lay typically 10% from the measured ones, but small ones can be far off, and in four salts with nearly degenerate d orbitals Fe's Mössbauer splittings were mostly 1.6 to 3 times too large."}, "notes": ["The gradients are for atoms at rest. Vzz is the tensor's principal value of largest size. A coupling is the size of eQVzz/h, for the isotope's tabulated quadrupole moment Q (Stone, IAEA, INDC(NDS)-0833, 2021). A site's number counts its element's sites in the structure's order.", "The gradients are those of the magnetic state, whose order, uneven filling of the orbitals or slight distortion can give a site a gradient or an asymmetry that the structure's symmetry forbids. Where it makes a site's atoms differ, the largest is given. An NQR line leaves out the hyperfine field of that order, which would split it.", "The remaining notes are on the crystal's structure and ground state.", "Without a U, r²SCAN can turn an insulating oxide or halide with moments into a metal.", "r²SCAN can give a metal moments that are too large, or that the real one lacks, and can choose the wrong order."], "caution": "Some of these results are doubtful; see the notes after them.", "values": {"sites": {"Sr": {"Vzz_1e21_V_per_m2": -4.17, "asymmetry": 0.58, "isotope": "87Sr", "quadrupole_coupling_size_MHz": 30.8, "highest_NQR_line_MHz": 4.98}, "Y": {"Vzz_1e21_V_per_m2": 0.8, "asymmetry": 0.83}, "Pd": {"Vzz_1e21_V_per_m2": null}, "O1": {"Vzz_1e21_V_per_m2": 10.3, "asymmetry": 0.22, "Vzz_axis": "towards a neighbouring Pd", "isotope": "17O", "quadrupole_coupling_size_MHz": 6.37, "highest_NQR_line_MHz": 1.89}, "O2": {"Vzz_1e21_V_per_m2": 10.2, "asymmetry": 0.15, "Vzz_axis": "towards a neighbouring Pd", "isotope": "17O", "quadrupole_coupling_size_MHz": 6.34, "highest_NQR_line_MHz": 1.89}, "O3": {"Vzz_1e21_V_per_m2": 10.3, "asymmetry": 0.32, "Vzz_axis": "towards a neighbouring Pd", "isotope": "17O", "quadrupole_coupling_size_MHz": 6.37, "highest_NQR_line_MHz": 1.87}}}, "structure": {"cell": {"a": 5.773, "b": 5.802, "c": 9.964, "beta": 124.94}, "sites": [["Sr", "4e", 0.2588, 0.0345, 0.751], ["Y", "2a", 0, 0, 0], ["Pd", "2d", 0.5, 0, 0.5], ["O", "4e", 0.1941, 0.0158, 0.2647], ["O", "4e", 0.2668, 0.7018, 0.0373], ["O", "4e", 0.3399, 0.2278, 0.0381]], "relaxed_in": "r²SCAN", "starting_structure": "a calculated one from the Alexandria database"}, "ground_state": {"method": "r²SCAN", "program": "dft", "energy_above_hull_meV_per_atom": 56, "magnetic_order": "ferromagnetic"}, "notes_on_the_results": {"notes": ["In 10²¹ V/m², Vzz comes out as −2.8 (asymmetry 0.43) at Pd. That isn't given as a value, since it's what is left of large parts that cancel, on which our codes have disagreed.", "By Löwdin's projections, O1's p orbital along the axis of Vzz holds 1.47 electrons, and the two across it 1.72 each on average; O2's p orbital along the axis of Vzz holds 1.47 electrons, and the two across it 1.72 each on average; O3's p orbital along the axis of Vzz holds 1.47 electrons, and the two across it 1.72 each on average. These counts move charge from anions to cations, so they compare only between sites with like neighbours, and to about 0.03 electron. In our tests such counts followed large changes of a gradient, but not always those of about 10%.", "At Sr and Y, a coarser mesh of k-points may change the gradient by up to a quarter, or by 0.04 × 10²¹ V/m² where it is small.", "Where the asymmetry is near 1, Vzz's sign and axis say little."]}, "run_times": {"this_property": ["r²SCAN single point with electric field gradients, 2 runs (20 atoms, spin-polarised): 66 s (350 k-points) and 1.8 min (672 k-points) on 16 vCPUs (AMD EPYC).", "r²SCAN single point (20 atoms, 480 k-points, spin-polarised): 2.1 min on 16 vCPUs (AMD EPYC).", "Together these used 81 vCPU-minutes."]}}